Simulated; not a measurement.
{"material": "amorphous Y₀.₆Ti₀.₄O₁.₇ on SiGe", "family": "amorphous insulators on silicon, germanium and other cubic channels", "design": {"channel": "SiGe", "host": "Y", "guest": "Ti", "share": 0.4, "nitrogen": 0}, "what": "one cell of amorphous Y₀.₆Ti₀.₄O₁.₇", "formula": "Ti15Y22O63", "method": "Quenched from the melt with the learned potential PET-MAD, which also gave the vibrations, and relaxed with its cell in r²SCAN (our DFT code). The gap with vibrations is from one snapshot, so its difference from the gap at rest is noisy. A gap is at Γ. It passes over one filled level for every 20 anions, and up to as many empty ones that are spread over fewer than ten atoms. The optical permittivity is from r²SCAN in VASP.", "check_against_measurements": {"summary": "This method failed its check, against internal photoemission from one group on 12 channels and photoemission from seven groups on silicon. Between channels, a change in the insulator's conduction edge over the channel's valence edge was 0.68 eV off (root mean square), where 0.5 was allowed and predicting no change gives 0.70. A change of insulator was 0.69 eV off for electrons, against 0.64, and 0.87 for holes, against 0.92. Without silica, both were about twice as far off as predicting no change. Against internal photoemission, the conduction edges of insulators other than silica lay 0.5 eV too low on silicon, on average, and 0.5 eV too high on germanium. Barriers for holes were 0.7 eV too high on average, and Al₂O₃'s and HfO₂'s on silicon 0.9 to 2.3 eV too high. Nine of the alloy channels weren't compared, SiGe among them. The channel's gap, which the barrier for electrons subtracts, is unchecked, as are the density, the permittivity and the bonds.", "properties": {}}, "caveats": ["By our own rule, a cell is partly crystallised if its cations' strongest Bragg peak is over half a perfect crystal's. Glassy ones have 0.15 to 0.4 of it, and some lie between.", "The hybrid's gaps of these glasses can miss those of real films by about 2 eV either way. Silica's is 9.9 eV against a measured 8.9 (Afanas'ev and Stesmans, 2000)."], "quench_ps": 13.8, "partly_crystallised": false, "density_g_cm3": 4.488, "optical_permittivity_zz": 4.181, "gap_ev": {"r2scan": 3.539, "hse06": 4.575, "dielectric_dependent_pbe0": 5.238, "dielectric_dependent_pbe0_with_vibrations": 5.171}, "cations": {"Ti": {"anions_around": 5.333, "median_bond_angstrom": 1.918}, "Y": {"anions_around": 6.818, "median_bond_angstrom": 2.315}}, "largest_force_left_ev_angstrom": 0.054, "structure_from_learned_potential": {"lattice_angstrom": [[11.073, 0.0, 0.0], [0.0, 11.073, 0.0], [0.0, 0.0, 11.073]], "sites_fractional": [["O", 0.9748, 0.7084, 0.2665], ["Ti", 0.6566, 0.4464, 0.7296], ["Y", 0.9896, 0.5449, 0.3904], ["O", 0.7797, 0.0254, 0.0956], ["Ti", 0.7931, 0.3753, 0.5107], ["O", 0.6223, 0.3922, 0.285], ["O", 0.5657, 0.8162, 0.6686], ["Ti", 0.1999, 0.2265, 0.278], ["O", 0.8365, 0.2067, 0.9196], ["Y", 0.8741, 0.5952, 0.8809], ["Y", 0.1946, 0.9402, 0.4507], ["O", 0.2258, 0.6259, 0.1493], ["O", 0.7832, 0.9388, 0.5725], ["O", 0.4846, 0.8547, 0.2018], ["O", 0.3714, 0.9778, 0.5527], ["Y", 0.3609, 0.7685, 0.6491], ["O", 0.9399, 0.4357, 0.2177], ["O", 0.1214, 0.0922, 0.0418], ["Y", 0.7195, 0.1117, 0.6705], ["O", 0.9894, 0.856, 0.0942], ["O", 0.5749, 0.1217, 0.5215], ["Ti", 0.0836, 0.9444, 0.9751], ["O", 0.0458, 0.3186, 0.9928], ["O", 0.1379, 0.1959, 0.8133], ["O", 0.7416, 0.4269, 0.895], ["O", 0.7049, 0.9522, 0.8061], ["O", 0.4345, 0.7418, 0.4632], ["O", 0.6845, 0.9889, 0.3339], ["O", 0.9553, 0.3849, 0.526], ["Y", 0.9285, 0.1706, 0.0961], ["Y", 0.1065, 0.4664, 0.1145], ["Y", 0.4431, 0.3965, 0.1952], ["O", 0.1499, 0.0749, 0.5963], ["O", 0.7643, 0.5734, 0.1138], ["O", 0.2178, 0.8647, 0.0595], ["O", 0.1594, 0.4277, 0.3039], ["Y", 0.6165, 0.1915, 0.3359], ["O", 0.0404, 0.193, 0.2692], ["Y", 0.604, 0.704, 0.0705], ["O", 0.9328, 0.7544, 0.7542], ["O", 0.9972, 0.9757, 0.4422], ["O", 0.6096, 0.2009, 0.8449], ["O", 0.7232, 0.5909, 0.7407], ["Y", 0.9582, 0.297, 0.7882], ["Ti", 0.4525, 0.2518, 0.8799], ["O", 0.6027, 0.9031, 0.0043], ["Y", 0.3672, 0.7007, 0.2839], ["Y", 0.3815, 0.1885, 0.5262], ["Ti", 0.6344, 0.9589, 0.1772], ["O", 0.002, 0.4931, 0.7779], ["Y", 0.5914, 0.5727, 0.4076], ["Y", 0.8513, 0.8512, 0.3871], ["O", 0.79, 0.5014, 0.3834], ["Ti", 0.7773, 0.4405, 0.2131], ["O", 0.4028, 0.2008, 0.7272], ["O", 0.685, 0.7428, 0.4508], ["Y", 0.3565, 0.0065, 0.1227], ["Y", 0.0734, 0.6463, 0.661], ["O", 0.2004, 0.8116, 0.2964], ["O", 0.7925, 0.2323, 0.4371], ["O", 0.7478, 0.7999, 0.2011], ["O", 0.424, 0.2607, 0.3435], ["Y", 0.5624, 0.9074, 0.4854], ["Ti", 0.3371, 0.4487, 0.7466], ["O", 0.1708, 0.8157, 0.6069], ["O", 0.141, 0.9258, 0.8267], ["Ti", 0.1913, 0.2367, 0.9584], ["O", 0.1589, 0.5591, 0.5008], ["Y", 0.2766, 0.0478, 0.7491], ["Ti", 0.7833, 0.9324, 0.951], ["O", 0.4979, 0.43, 0.784], ["Ti", 0.2527, 0.4411, 0.4438], ["Ti", 0.5481, 0.855, 0.8377], ["Ti", 0.6985, 0.2884, 0.9674], ["O", 0.2958, 0.3655, 0.89], ["O", 0.3844, 0.5115, 0.3743], ["O", 0.9991, 0.6247, 0.0411], ["O", 0.9285, 0.6942, 0.5163], ["Ti", 0.8787, 0.7208, 0.1277], ["O", 0.7946, 0.7644, 0.9713], ["O", 0.6322, 0.4548, 0.5599], ["Y", 0.7651, 0.7526, 0.6384], ["O", 0.918, 0.1368, 0.6637], ["O", 0.1997, 0.2586, 0.4448], ["O", 0.3489, 0.1344, 0.9527], ["O", 0.3953, 0.9001, 0.8111], ["Ti", 0.1292, 0.76, 0.1598], ["O", 0.7643, 0.2887, 0.1309], ["O", 0.7686, 0.324, 0.6791], ["O", 0.5297, 0.3246, 0.0217], ["O", 0.2818, 0.5999, 0.731], ["Y", 0.9959, 0.9499, 0.6821], ["O", 0.509, 0.5919, 0.197], ["O", 0.3234, 0.3863, 0.5957], ["Y", 0.0044, 0.1767, 0.481], ["O", 0.2557, 0.3016, 0.1312], ["O", 0.5378, 0.0909, 0.1722], ["O", 0.5328, 0.7049, 0.8898], ["O", 0.2646, 0.0706, 0.2851], ["O", 0.9323, 0.9849, 0.8996]]}, "structure_after_r2scan": {"lattice_angstrom": [[11.028, 0.009, -0.13], [0.009, 11.01, 0.013], [-0.13, 0.013, 11.222]], "sites_fractional": [["O", 0.9737, 0.7126, 0.2692], ["Ti", 0.6592, 0.4465, 0.7284], ["Y", 0.9915, 0.5474, 0.3905], ["O", 0.7656, 0.034, 0.1008], ["Ti", 0.7965, 0.3774, 0.5133], ["O", 0.6253, 0.3859, 0.282], ["O", 0.568, 0.8147, 0.6684], ["Ti", 0.1957, 0.2288, 0.2793], ["O", 0.8342, 0.212, 0.9121], ["Y", 0.8767, 0.601, 0.879], ["Y", 0.1964, 0.938, 0.4467], ["O", 0.2233, 0.6216, 0.1531], ["O", 0.7864, 0.9374, 0.5754], ["O", 0.4801, 0.8537, 0.1952], ["O", 0.3727, 0.9719, 0.5502], ["Y", 0.3631, 0.7651, 0.6424], ["O", 0.942, 0.4429, 0.2227], ["O", 0.135, 0.0879, 0.0457], ["Y", 0.7243, 0.1128, 0.6744], ["O", 0.9917, 0.8533, 0.0958], ["O", 0.5754, 0.1202, 0.5278], ["Ti", 0.0829, 0.9435, 0.9754], ["O", 0.0483, 0.3151, 0.9914], ["O", 0.1393, 0.194, 0.8159], ["O", 0.7405, 0.4341, 0.894], ["O", 0.7036, 0.9566, 0.8105], ["O", 0.4355, 0.7424, 0.4596], ["O", 0.6783, 0.987, 0.3357], ["O", 0.96, 0.3877, 0.5289], ["Y", 0.9289, 0.1608, 0.0841], ["Y", 0.1039, 0.4633, 0.1158], ["Y", 0.4435, 0.3917, 0.1946], ["O", 0.1573, 0.0787, 0.5894], ["O", 0.7605, 0.5753, 0.1203], ["O", 0.2174, 0.8581, 0.0548], ["O", 0.1628, 0.4264, 0.3028], ["Y", 0.6133, 0.1894, 0.3455], ["O", 0.0372, 0.1934, 0.2655], ["Y", 0.6007, 0.7054, 0.0725], ["O", 0.9347, 0.7539, 0.7522], ["O", 0.9967, 0.9742, 0.4464], ["O", 0.6113, 0.2067, 0.8409], ["O", 0.7251, 0.592, 0.7387], ["Y", 0.9622, 0.2969, 0.789], ["Ti", 0.4531, 0.2475, 0.8797], ["O", 0.599, 0.9052, 0.004], ["Y", 0.3679, 0.6997, 0.2811], ["Y", 0.376, 0.1841, 0.5293], ["Ti", 0.6248, 0.9629, 0.1782], ["O", 0.0035, 0.4951, 0.7795], ["Y", 0.5938, 0.5696, 0.4033], ["Y", 0.8468, 0.8507, 0.3846], ["O", 0.7912, 0.4994, 0.3846], ["Ti", 0.7788, 0.4382, 0.2132], ["O", 0.3992, 0.1952, 0.7286], ["O", 0.6855, 0.7422, 0.4488], ["Y", 0.3437, 0.0098, 0.1269], ["Y", 0.0757, 0.6425, 0.6605], ["O", 0.2041, 0.8163, 0.2904], ["O", 0.7937, 0.2335, 0.4419], ["O", 0.747, 0.8034, 0.1988], ["O", 0.424, 0.2622, 0.3506], ["Y", 0.5619, 0.9078, 0.4885], ["Ti", 0.3373, 0.4454, 0.7449], ["O", 0.1701, 0.8172, 0.607], ["O", 0.1231, 0.9321, 0.8239], ["Ti", 0.1957, 0.2351, 0.9595], ["O", 0.1643, 0.5625, 0.4976], ["Y", 0.2712, 0.043, 0.7508], ["Ti", 0.7742, 0.9366, 0.9588], ["O", 0.4992, 0.4299, 0.7779], ["Ti", 0.2574, 0.4418, 0.4421], ["Ti", 0.5484, 0.8534, 0.8351], ["Ti", 0.6993, 0.2945, 0.965], ["O", 0.2997, 0.3616, 0.8879], ["O", 0.3891, 0.5109, 0.3736], ["O", 0.9956, 0.6228, 0.0447], ["O", 0.9306, 0.6961, 0.5163], ["Ti", 0.8766, 0.7198, 0.1302], ["O", 0.7956, 0.768, 0.9738], ["O", 0.6358, 0.4567, 0.5587], ["Y", 0.7663, 0.7485, 0.6336], ["O", 0.9239, 0.1354, 0.6622], ["O", 0.197, 0.2614, 0.4438], ["O", 0.3522, 0.1304, 0.9529], ["O", 0.3922, 0.8917, 0.8044], ["Ti", 0.1282, 0.7586, 0.158], ["O", 0.7742, 0.2941, 0.1225], ["O", 0.7736, 0.3259, 0.6799], ["O", 0.5305, 0.323, 0.0196], ["O", 0.2832, 0.5978, 0.7286], ["Y", 0.9954, 0.9433, 0.6595], ["O", 0.5078, 0.589, 0.1953], ["O", 0.3222, 0.3841, 0.5952], ["Y", 0.007, 0.1802, 0.4812], ["O", 0.2567, 0.299, 0.1327], ["O", 0.5263, 0.0938, 0.1796], ["O", 0.5398, 0.7038, 0.8887], ["O", 0.2619, 0.0721, 0.2924], ["O", 0.9267, 0.0033, 0.9365]]}, "run_times": ["r²SCAN and HSE06 on the channel's crystal in our DFT code (8 atoms): 40 s on 16 vCPUs (AMD EPYC).", "melt, quench and vibrations of the glass with PET-MAD, 6 runs (100 atoms): 2,021 to 2,573 s each on 4 vCPUs (AMD EPYC).", "r²SCAN relaxation of the glass in our DFT code, 6 runs (100 atoms): 117 to 569 s each on 16 vCPUs (AMD EPYC, Intel Xeon).", "levels of the glass in our DFT code, once with HSE06 and twice with dielectric-dependent PBE0, 6 runs (100 atoms): 233 to 410 s each on 16 vCPUs (AMD EPYC, Intel Xeon).", "melt and quench of the insulator on the channel with PET-MAD, 10 runs (220 atoms): 956 to 1,367 s each on 16 vCPUs (AMD EPYC).", "r²SCAN relaxation of the stack in our DFT code, 10 runs (220 atoms): 163 to 294 s each on 16 vCPUs (AMD EPYC, Intel Xeon)."]}